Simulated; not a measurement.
{"series": "Core levels of the products of the adsorption of CF3COOH on hydroxylated crystalline oxides", "what_changes": "the oxide", "about": "These values are gathered from the members' own records, and the series may have further members that aren't given here. A pair of members is compared in the methods that have both. The methods disagree on it if two put it in opposite orders, each by more than any stated margin, and it's otherwise too close to tell if one is within that margin. Signs are counted likewise. A percentage is null where the mean size is within the margin. Agreement between methods doesn't show that they're right.", "quantities": [{"quantity": "F 1s binding energy from the clean face's vacuum level, in eV", "methods_and_checks": ["Plane-wave PAW DFT in VASP 6.6.1, as the difference of total energies with and without a core hole, corrected on a surface for the hole's periodic images. Each functional takes the same structure, which r²SCAN+rVV10 in our DFT code relaxed, mostly from a learned potential's proposal. Each element's binding energies are tied to one measured line, so the functionals' agreement on their size shows little, and it's their changes between members that test them. The runs have a frozen core, and on our test molecules r²SCAN's 2p shifts of Al, Si, P and S were on average 6 to 7% larger than all-electron PySCF's, by up to 0.6 eV, and some metals' were off by as large a share or more. A small shift whose initial- and final-state parts nearly cancel can be off by a larger one. A member with unlike atoms of an element gives the sort that its note names. Unless the quantity names an element, that atom can be of another element from one member to the next, as the one that binds comes first. Outside metals each face has its own zero, its vacuum level, so a change of binding energy between faces includes that of their potentials, and spectra wouldn't show it as it stands. Members can differ in their site and coverage, and their own records have the known errors."], "members": [{"member": "hydroxylated monoclinic ZrO₂(-111), with 4.5 bridging OH per nm²", "note": "1s of F in C2F3O2, bonded to C, and to Zr of the surface; its sort is unchecked against measurements", "r²SCAN": 693.15, "HSE06": 693.18, "PBEsol": 693.05}, {"member": "hydroxylated monoclinic HfO₂(-111), with 2.3 terminal OH and 2.3 bridging OH per nm²", "note": "1s of F in C2F3O2, bonded to C; its sort is unchecked against measurements", "r²SCAN": 693.55, "HSE06": 693.62, "PBEsol": 693.47}], "agreement": {"margin": 0.1, "all methods": {"on_each_member's_sign": {"agree": 2, "disagree": 0}, "on_each_pair's_order": {"agree": 1, "disagree": 0}}, "HSE06 against r²SCAN": {"on_each_member's_sign": {"agree": 2, "disagree": 0}, "on_each_pair's_order": {"agree": 1, "disagree": 0}, "mean_difference": 0.05, "mean_absolute_difference_as_percent_of_the_mean_size": 0.0, "mean_absolute_difference_in_changes_between_members_as_percent_of_their_mean_size": 10.0}, "PBEsol against r²SCAN": {"on_each_member's_sign": {"agree": 2, "disagree": 0}, "on_each_pair's_order": {"agree": 1, "disagree": 0}, "mean_difference": -0.09, "mean_absolute_difference_as_percent_of_the_mean_size": 0.0, "mean_absolute_difference_in_changes_between_members_as_percent_of_their_mean_size": 5.0}}}, {"quantity": "shift from free CF3COOH's F bonded to C, in eV", "methods_and_checks": ["Plane-wave PAW DFT in VASP 6.6.1, as the difference of total energies with and without a core hole, corrected on a surface for the hole's periodic images. Each functional takes the same structure, which r²SCAN+rVV10 in our DFT code relaxed, mostly from a learned potential's proposal. Each element's binding energies are tied to one measured line, so the functionals' agreement on their size shows little, and it's their changes between members that test them. The runs have a frozen core, and on our test molecules r²SCAN's 2p shifts of Al, Si, P and S were on average 6 to 7% larger than all-electron PySCF's, by up to 0.6 eV, and some metals' were off by as large a share or more. A small shift whose initial- and final-state parts nearly cancel can be off by a larger one. A member with unlike atoms of an element gives the sort that its note names. Unless the quantity names an element, that atom can be of another element from one member to the next, as the one that binds comes first. Outside metals each face has its own zero, its vacuum level, so a change of binding energy between faces includes that of their potentials, and spectra wouldn't show it as it stands. Members can differ in their site and coverage, and their own records have the known errors."], "members": [{"member": "hydroxylated monoclinic ZrO₂(-111), with 4.5 bridging OH per nm²", "note": "1s of F in C2F3O2, bonded to C, and to Zr of the surface; counted from free CF3COOH's F bonded to C; its sort is unchecked against measurements", "r²SCAN": -1.42, "HSE06": -1.44, "PBEsol": -1.49}, {"member": "hydroxylated monoclinic HfO₂(-111), with 2.3 terminal OH and 2.3 bridging OH per nm²", "note": "1s of F in C2F3O2, bonded to C; counted from free CF3COOH's F bonded to C; its sort is unchecked against measurements", "r²SCAN": -1.02, "HSE06": -1.0, "PBEsol": -1.07}], "agreement": {"margin": 0.1, "all methods": {"on_each_member's_sign": {"agree": 2, "disagree": 0}, "on_each_pair's_order": {"agree": 1, "disagree": 0}}, "HSE06 against r²SCAN": {"on_each_member's_sign": {"agree": 2, "disagree": 0}, "on_each_pair's_order": {"agree": 1, "disagree": 0}, "mean_difference": 0.0, "mean_absolute_difference_as_percent_of_the_mean_size": 1.6, "mean_absolute_difference_in_changes_between_members_as_percent_of_their_mean_size": 10.0}, "PBEsol against r²SCAN": {"on_each_member's_sign": {"agree": 2, "disagree": 0}, "on_each_pair's_order": {"agree": 1, "disagree": 0}, "mean_difference": -0.06, "mean_absolute_difference_as_percent_of_the_mean_size": 4.9, "mean_absolute_difference_in_changes_between_members_as_percent_of_their_mean_size": 5.0}}}, {"quantity": "O 1s binding energy from the clean face's vacuum level, in eV", "methods_and_checks": ["Plane-wave PAW DFT in VASP 6.6.1, as the difference of total energies with and without a core hole, corrected on a surface for the hole's periodic images. Each functional takes the same structure, which r²SCAN+rVV10 in our DFT code relaxed, mostly from a learned potential's proposal. Each element's binding energies are tied to one measured line, so the functionals' agreement on their size shows little, and it's their changes between members that test them. The runs have a frozen core, and on our test molecules r²SCAN's 2p shifts of Al, Si, P and S were on average 6 to 7% larger than all-electron PySCF's, by up to 0.6 eV, and some metals' were off by as large a share or more. A small shift whose initial- and final-state parts nearly cancel can be off by a larger one. A member with unlike atoms of an element gives the sort that its note names. Unless the quantity names an element, that atom can be of another element from one member to the next, as the one that binds comes first. Outside metals each face has its own zero, its vacuum level, so a change of binding energy between faces includes that of their potentials, and spectra wouldn't show it as it stands. Members can differ in their site and coverage, and their own records have the known errors."], "members": [{"member": "hydroxylated monoclinic ZrO₂(-111), with 4.5 bridging OH per nm²", "note": "1s of O in C2F3O2, bonded to C, and to Zr of the surface; its sort is unchecked against measurements", "r²SCAN": 537.08, "HSE06": 537.05, "PBEsol": 537.09}, {"member": "hydroxylated monoclinic HfO₂(-111), with 2.3 terminal OH and 2.3 bridging OH per nm²", "note": "1s of O in C2F3O2, bonded to C, and to Hf of the surface; its sort is unchecked against measurements", "r²SCAN": 537.7, "HSE06": 537.69, "PBEsol": 537.66}], "agreement": {"margin": 0.1, "all methods": {"on_each_member's_sign": {"agree": 2, "disagree": 0}, "on_each_pair's_order": {"agree": 1, "disagree": 0}}, "HSE06 against r²SCAN": {"on_each_member's_sign": {"agree": 2, "disagree": 0}, "on_each_pair's_order": {"agree": 1, "disagree": 0}, "mean_difference": -0.02, "mean_absolute_difference_as_percent_of_the_mean_size": 0.0, "mean_absolute_difference_in_changes_between_members_as_percent_of_their_mean_size": 3.2}, "PBEsol against r²SCAN": {"on_each_member's_sign": {"agree": 2, "disagree": 0}, "on_each_pair's_order": {"agree": 1, "disagree": 0}, "mean_difference": -0.015, "mean_absolute_difference_as_percent_of_the_mean_size": 0.0, "mean_absolute_difference_in_changes_between_members_as_percent_of_their_mean_size": 8.1}}}, {"quantity": "shift from free CF3COOH's O bonded to C, in eV", "methods_and_checks": ["Plane-wave PAW DFT in VASP 6.6.1, as the difference of total energies with and without a core hole, corrected on a surface for the hole's periodic images. Each functional takes the same structure, which r²SCAN+rVV10 in our DFT code relaxed, mostly from a learned potential's proposal. Each element's binding energies are tied to one measured line, so the functionals' agreement on their size shows little, and it's their changes between members that test them. The runs have a frozen core, and on our test molecules r²SCAN's 2p shifts of Al, Si, P and S were on average 6 to 7% larger than all-electron PySCF's, by up to 0.6 eV, and some metals' were off by as large a share or more. A small shift whose initial- and final-state parts nearly cancel can be off by a larger one. A member with unlike atoms of an element gives the sort that its note names. Unless the quantity names an element, that atom can be of another element from one member to the next, as the one that binds comes first. Outside metals each face has its own zero, its vacuum level, so a change of binding energy between faces includes that of their potentials, and spectra wouldn't show it as it stands. Members can differ in their site and coverage, and their own records have the known errors."], "members": [{"member": "hydroxylated monoclinic ZrO₂(-111), with 4.5 bridging OH per nm²", "note": "1s of O in C2F3O2, bonded to C, and to Zr of the surface; counted from free CF3COOH's O bonded to C; its sort is unchecked against measurements", "r²SCAN": -2.38, "HSE06": -2.44, "PBEsol": -2.39}, {"member": "hydroxylated monoclinic HfO₂(-111), with 2.3 terminal OH and 2.3 bridging OH per nm²", "note": "1s of O in C2F3O2, bonded to C, and to Hf of the surface; counted from free CF3COOH's O bonded to C; its sort is unchecked against measurements", "r²SCAN": -1.77, "HSE06": -1.8, "PBEsol": -1.82}], "agreement": {"margin": 0.1, "all methods": {"on_each_member's_sign": {"agree": 2, "disagree": 0}, "on_each_pair's_order": {"agree": 1, "disagree": 0}}, "HSE06 against r²SCAN": {"on_each_member's_sign": {"agree": 2, "disagree": 0}, "on_each_pair's_order": {"agree": 1, "disagree": 0}, "mean_difference": -0.045, "mean_absolute_difference_as_percent_of_the_mean_size": 2.2, "mean_absolute_difference_in_changes_between_members_as_percent_of_their_mean_size": 4.9}, "PBEsol against r²SCAN": {"on_each_member's_sign": {"agree": 2, "disagree": 0}, "on_each_pair's_order": {"agree": 1, "disagree": 0}, "mean_difference": -0.03, "mean_absolute_difference_as_percent_of_the_mean_size": 1.4, "mean_absolute_difference_in_changes_between_members_as_percent_of_their_mean_size": 6.6}}}, {"quantity": "C 1s binding energy from the clean face's vacuum level, in eV", "methods_and_checks": ["Plane-wave PAW DFT in VASP 6.6.1, as the difference of total energies with and without a core hole, corrected on a surface for the hole's periodic images. Each functional takes the same structure, which r²SCAN+rVV10 in our DFT code relaxed, mostly from a learned potential's proposal. Each element's binding energies are tied to one measured line, so the functionals' agreement on their size shows little, and it's their changes between members that test them. The runs have a frozen core, and on our test molecules r²SCAN's 2p shifts of Al, Si, P and S were on average 6 to 7% larger than all-electron PySCF's, by up to 0.6 eV, and some metals' were off by as large a share or more. A small shift whose initial- and final-state parts nearly cancel can be off by a larger one. A member with unlike atoms of an element gives the sort that its note names. Unless the quantity names an element, that atom can be of another element from one member to the next, as the one that binds comes first. Outside metals each face has its own zero, its vacuum level, so a change of binding energy between faces includes that of their potentials, and spectra wouldn't show it as it stands. Members can differ in their site and coverage, and their own records have the known errors."], "members": [{"member": "hydroxylated monoclinic ZrO₂(-111), with 4.5 bridging OH per nm²", "note": "1s of C in C2F3O2, bonded to 2 O and C; its own record has a doubt; its sort is unchecked against measurements. Its energy was slow to settle, probably as electrons drifted into a level that the hole pulls down, so every functional's value may include some or all of that transfer.", "r²SCAN": 293.94, "HSE06": 294.32, "PBEsol": 293.78}, {"member": "hydroxylated monoclinic HfO₂(-111), with 2.3 terminal OH and 2.3 bridging OH per nm²", "note": "1s of C in C2F3O2, bonded to 2 O and C; its own record has a doubt; its sort is unchecked against measurements. Its energy was slow to settle, probably as electrons drifted into a level that the hole pulls down, so every functional's value may include some or all of that transfer.", "r²SCAN": 294.29, "HSE06": 294.68, "PBEsol": 294.05}], "agreement": {"margin": 0.1, "all methods": {"on_each_member's_sign": {"agree": 2, "disagree": 0}, "on_each_pair's_order": {"agree": 1, "disagree": 0}}, "HSE06 against r²SCAN": {"on_each_member's_sign": {"agree": 2, "disagree": 0}, "on_each_pair's_order": {"agree": 1, "disagree": 0}, "mean_difference": 0.385, "mean_absolute_difference_as_percent_of_the_mean_size": 0.1, "mean_absolute_difference_in_changes_between_members_as_percent_of_their_mean_size": 2.9}, "PBEsol against r²SCAN": {"on_each_member's_sign": {"agree": 2, "disagree": 0}, "on_each_pair's_order": {"agree": 1, "disagree": 0}, "mean_difference": -0.2, "mean_absolute_difference_as_percent_of_the_mean_size": 0.1, "mean_absolute_difference_in_changes_between_members_as_percent_of_their_mean_size": 22.9}}}, {"quantity": "shift from free CF3COOH's C bonded to 2 O and C, in eV", "methods_and_checks": ["Plane-wave PAW DFT in VASP 6.6.1, as the difference of total energies with and without a core hole, corrected on a surface for the hole's periodic images. Each functional takes the same structure, which r²SCAN+rVV10 in our DFT code relaxed, mostly from a learned potential's proposal. Each element's binding energies are tied to one measured line, so the functionals' agreement on their size shows little, and it's their changes between members that test them. The runs have a frozen core, and on our test molecules r²SCAN's 2p shifts of Al, Si, P and S were on average 6 to 7% larger than all-electron PySCF's, by up to 0.6 eV, and some metals' were off by as large a share or more. A small shift whose initial- and final-state parts nearly cancel can be off by a larger one. A member with unlike atoms of an element gives the sort that its note names. Unless the quantity names an element, that atom can be of another element from one member to the next, as the one that binds comes first. Outside metals each face has its own zero, its vacuum level, so a change of binding energy between faces includes that of their potentials, and spectra wouldn't show it as it stands. Members can differ in their site and coverage, and their own records have the known errors."], "members": [{"member": "hydroxylated monoclinic ZrO₂(-111), with 4.5 bridging OH per nm²", "note": "1s of C in C2F3O2, bonded to 2 O and C; counted from free CF3COOH's C bonded to 2 O and C; its own record has a doubt; its sort is unchecked against measurements. Its energy was slow to settle, probably as electrons drifted into a level that the hole pulls down, so every functional's value may include some or all of that transfer.", "r²SCAN": -2.46, "HSE06": -2.34, "PBEsol": -2.46}, {"member": "hydroxylated monoclinic HfO₂(-111), with 2.3 terminal OH and 2.3 bridging OH per nm²", "note": "1s of C in C2F3O2, bonded to 2 O and C; counted from free CF3COOH's C bonded to 2 O and C; its own record has a doubt; its sort is unchecked against measurements. Its energy was slow to settle, probably as electrons drifted into a level that the hole pulls down, so every functional's value may include some or all of that transfer.", "r²SCAN": -2.1, "HSE06": -1.97, "PBEsol": -2.19}], "agreement": {"margin": 0.1, "all methods": {"on_each_member's_sign": {"agree": 2, "disagree": 0}, "on_each_pair's_order": {"agree": 1, "disagree": 0}}, "HSE06 against r²SCAN": {"on_each_member's_sign": {"agree": 2, "disagree": 0}, "on_each_pair's_order": {"agree": 1, "disagree": 0}, "mean_difference": 0.125, "mean_absolute_difference_as_percent_of_the_mean_size": 5.5, "mean_absolute_difference_in_changes_between_members_as_percent_of_their_mean_size": 2.8}, "PBEsol against r²SCAN": {"on_each_member's_sign": {"agree": 2, "disagree": 0}, "on_each_pair's_order": {"agree": 1, "disagree": 0}, "mean_difference": -0.045, "mean_absolute_difference_as_percent_of_the_mean_size": 2.0, "mean_absolute_difference_in_changes_between_members_as_percent_of_their_mean_size": 25.0}}}, {"quantity": "shift from free CF3COOH's C bonded to 3 F and C, in eV", "methods_and_checks": ["Plane-wave PAW DFT in VASP 6.6.1, as the difference of total energies with and without a core hole, corrected on a surface for the hole's periodic images. Each functional takes the same structure, which r²SCAN+rVV10 in our DFT code relaxed, mostly from a learned potential's proposal. Each element's binding energies are tied to one measured line, so the functionals' agreement on their size shows little, and it's their changes between members that test them. The runs have a frozen core, and on our test molecules r²SCAN's 2p shifts of Al, Si, P and S were on average 6 to 7% larger than all-electron PySCF's, by up to 0.6 eV, and some metals' were off by as large a share or more. A small shift whose initial- and final-state parts nearly cancel can be off by a larger one. A member with unlike atoms of an element gives the sort that its note names. Unless the quantity names an element, that atom can be of another element from one member to the next, as the one that binds comes first. Outside metals each face has its own zero, its vacuum level, so a change of binding energy between faces includes that of their potentials, and spectra wouldn't show it as it stands. Members can differ in their site and coverage, and their own records have the known errors."], "members": [{"member": "hydroxylated monoclinic ZrO₂(-111), with 4.5 bridging OH per nm²", "note": "1s of C in C2F3O2, bonded to 3 F and C; counted from free CF3COOH's C bonded to 3 F and C; its own record has a doubt; its sort is unchecked against measurements. Its energy was slow to settle, probably as electrons drifted into a level that the hole pulls down, so every functional's value may include some or all of that transfer.", "r²SCAN": -1.64, "HSE06": -1.59, "PBEsol": -1.68}, {"member": "hydroxylated monoclinic HfO₂(-111), with 2.3 terminal OH and 2.3 bridging OH per nm²", "note": "1s of C in C2F3O2, bonded to 3 F and C; counted from free CF3COOH's C bonded to 3 F and C; its sort is unchecked against measurements", "r²SCAN": -1.43, "HSE06": -1.38, "PBEsol": -1.47}], "agreement": {"margin": 0.1, "all methods": {"on_each_member's_sign": {"agree": 2, "disagree": 0}, "on_each_pair's_order": {"agree": 1, "disagree": 0}}, "HSE06 against r²SCAN": {"on_each_member's_sign": {"agree": 2, "disagree": 0}, "on_each_pair's_order": {"agree": 1, "disagree": 0}, "mean_difference": 0.05, "mean_absolute_difference_as_percent_of_the_mean_size": 3.3, "mean_absolute_difference_in_changes_between_members_as_percent_of_their_mean_size": 0.0}, "PBEsol against r²SCAN": {"on_each_member's_sign": {"agree": 2, "disagree": 0}, "on_each_pair's_order": {"agree": 1, "disagree": 0}, "mean_difference": -0.04, "mean_absolute_difference_as_percent_of_the_mean_size": 2.6, "mean_absolute_difference_in_changes_between_members_as_percent_of_their_mean_size": 0.0}}}, {"quantity": "shift from the substrate's own line, of a surface atom that the species has changed, in eV", "methods_and_checks": ["Plane-wave PAW DFT in VASP 6.6.1, as the difference of total energies with and without a core hole, corrected on a surface for the hole's periodic images. Each functional takes the same structure, which r²SCAN+rVV10 in our DFT code relaxed, mostly from a learned potential's proposal. Each element's binding energies are tied to one measured line, so the functionals' agreement on their size shows little, and it's their changes between members that test them. The runs have a frozen core, and on our test molecules r²SCAN's 2p shifts of Al, Si, P and S were on average 6 to 7% larger than all-electron PySCF's, by up to 0.6 eV, and some metals' were off by as large a share or more. A small shift whose initial- and final-state parts nearly cancel can be off by a larger one. A member with unlike atoms of an element gives the sort that its note names. Unless the quantity names an element, that atom can be of another element from one member to the next, as the one that binds comes first. Outside metals each face has its own zero, its vacuum level, so a change of binding energy between faces includes that of their potentials, and spectra wouldn't show it as it stands. Members can differ in their site and coverage, and their own records have the known errors."], "members": [{"member": "hydroxylated monoclinic ZrO₂(-111), with 4.5 bridging OH per nm²", "note": "3d5/2 of surface Zr bonded to 6 O, and to O of the species; its sort is unchecked against measurements", "r²SCAN": 0.2, "HSE06": 0.22, "PBEsol": 0.19}, {"member": "hydroxylated monoclinic HfO₂(-111), with 2.3 terminal OH and 2.3 bridging OH per nm²", "note": "4f7/2 of surface Hf bonded to 6 O, and to O of the species; its sort is unchecked against measurements", "r²SCAN": 0.16, "HSE06": 0.17, "PBEsol": 0.14}], "agreement": {"margin": 0.1, "all methods": {"on_each_member's_sign": {"agree": 2, "disagree": 0}, "on_each_pair's_order": {"agree": 0, "disagree": 0, "too_close_to_tell": 1}}, "HSE06 against r²SCAN": {"on_each_member's_sign": {"agree": 2, "disagree": 0}, "on_each_pair's_order": {"agree": 0, "disagree": 0, "too_close_to_tell": 1}, "mean_difference": 0.015, "mean_absolute_difference_as_percent_of_the_mean_size": 8.3, "mean_absolute_difference_in_changes_between_members_as_percent_of_their_mean_size": null}, "PBEsol against r²SCAN": {"on_each_member's_sign": {"agree": 2, "disagree": 0}, "on_each_pair's_order": {"agree": 0, "disagree": 0, "too_close_to_tell": 1}, "mean_difference": -0.015, "mean_absolute_difference_as_percent_of_the_mean_size": 8.3, "mean_absolute_difference_in_changes_between_members_as_percent_of_their_mean_size": null}}}]}